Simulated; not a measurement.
{"formula": "MgZnSe2", "space_group": "Pmn2_1", "property": "phonon spectrum", "method": {"name": "harmonic phonons by finite displacements in r²SCAN+rVV10", "program": "The DFT code for the forces and phonopy 4.13 for the dynamical matrices, with our own scripts for the force constants, their interpolation and the sums", "known_error": "In our tests of r²SCAN on insulators without moments, the highest optical frequency at Γ, without any longitudinal shift, was typically 1.3% from the measured one (91 crystals) and the entropy at 298 K 1.2% (62), with nine in ten within about 6 and 4%, but one soft polar mode was 30% too low. Those tests had phonopy's usual interpolation, and not this one, which hasn't been tested against measurement. It's least sure for the softest sound waves, which it can make too stiff or too soft, and so for the displacements, above all in layers, chains or molecules."}, "notes": ["The force constants are from frozen waves at 8 distinct wavevectors, on a superlattice that is at least 8 Å across.", "The LO–TO splitting is from Born charges and ε∞ found by perturbation theory with r²SCAN.", "The optical frequencies at Γ are without the shift of the longitudinal modes.", "On a superlattice under 10 Å across the displacements may be off by 5% or more, since it has few of the long waves on which they rest.", "The sums over the modes are given whether or not the crystal survives to each temperature, and leave out anharmonicity and thermal expansion.", "An instability between the calculated wavevectors could be missed, as could a weak one to a uniform strain.", "The Debye temperature is that of a Debye spectrum with the same mean frequency, and can lie far from the usual one, which rests on the sound waves.", "Wavevectors q are in the reciprocal axes of the conventional cell.", "The remaining notes are on the crystal's structure and ground state.", "The gap in r²SCAN+rVV10 is typically 20 to 30% too narrow, by our tests."], "structure": {"cell": {"a": 4.08, "b": 8.203, "c": 5.783}, "sites": [["Mg", "2a", 0, 0.1315, 0], ["Zn", "2a", 0, 0.6188, 0.004], ["Se", "2a", 0, 0.3832, 0.264], ["Se", "2a", 0, 0.8679, 0.2374]], "relaxed_in": "r²SCAN+rVV10", "starting_structure": "a calculated one from the Alexandria database"}, "values": {"has_imaginary_modes": false, "highest_frequency_cm-1": 331, "optical_frequencies_at_gamma_cm-1": [61, 61, 73, 74, 93, 95, 146, 146, 185, 195, 200, 204, 210, 212, 212, 280, 284, 286, 289, 297, 313], "highest_longitudinal_frequency_at_gamma_cm-1": 331, "frequencies_at_zone_boundary_cm-1": {"q = (0, 1/2, 0)": [30, 39, 48, 60, 70, 73, 80, 90, 104, 110, 166, 182, 196, 200, 200, 204, 213, 227, 282, 284, 286, 302, 303, 330], "q = (0, 0, 1/2)": [52, 52, 53, 53, 62, 62, 63, 63, 115, 115, 174, 174, 198, 198, 207, 207, 218, 218, 285, 285, 286, 286, 323, 323], "q = (0, 1/2, 1/2)": [54, 54, 59, 59, 61, 61, 73, 73, 131, 131, 153, 153, 198, 198, 211, 211, 218, 218, 285, 285, 289, 289, 318, 318], "q = (1/2, 0, 1/2)": [54, 54, 55, 55, 92, 92, 100, 100, 167, 167, 175, 175, 194, 194, 206, 206, 208, 208, 282, 282, 289, 289, 306, 306], "q = (1/2, 0, 0)": [61, 61, 74, 74, 75, 75, 96, 96, 144, 144, 184, 184, 199, 199, 205, 205, 211, 211, 280, 280, 293, 293, 313, 313], "q = (1/2, 1/2, 1/2)": [67, 67, 76, 76, 85, 85, 101, 101, 158, 158, 168, 168, 199, 199, 201, 201, 212, 212, 283, 283, 290, 290, 303, 303], "q = (1/2, 1/2, 0)": [71, 71, 80, 80, 85, 85, 90, 90, 151, 151, 166, 166, 200, 200, 205, 205, 214, 214, 282, 282, 290, 290, 313, 313]}, "dispersion_cm-1": {"(ζ, 0, 0)": {"ζ = 0": [0, 0, 0, 61, 61, 73, 74, 93, 95, 146, 146, 185, 200, 204, 210, 212, 212, 214, 280, 284, 289, 297, 313, 322], "ζ = 1/8*": [18, 29, 45, 69, 70, 75, 84, 88, 90, 149, 149, 182, 201, 204, 209, 209, 211, 216, 280, 282, 294, 295, 309, 321], "ζ = 1/4*": [36, 54, 73, 76, 79, 81, 81, 89, 102, 157, 160, 177, 199, 204, 207, 209, 210, 218, 280, 281, 293, 300, 302, 319], "ζ = 3/8*": [50, 69, 69, 73, 76, 80, 84, 106, 120, 158, 174, 180, 196, 204, 204, 208, 210, 214, 279, 281, 292, 295, 308, 317], "ζ = 1/2": [61, 61, 74, 74, 75, 75, 96, 96, 144, 144, 184, 184, 199, 199, 205, 205, 211, 211, 280, 280, 293, 293, 313, 313]}, "(0, ζ, 0)": {"ζ = 0": [0, 0, 0, 61, 61, 73, 74, 93, 95, 146, 146, 185, 195, 200, 210, 210, 212, 221, 280, 284, 286, 297, 312, 331], "ζ = 1/8*": [9, 14, 24, 56, 65, 73, 77, 86, 101, 136, 155, 184, 195, 200, 208, 210, 211, 222, 280, 284, 286, 297, 311, 331], "ζ = 1/4*": [18, 28, 46, 50, 68, 73, 77, 84, 106, 124, 162, 183, 196, 200, 205, 207, 212, 224, 281, 284, 286, 298, 308, 331], "ζ = 3/8*": [26, 40, 43, 65, 69, 69, 73, 90, 107, 112, 165, 182, 196, 200, 202, 205, 212, 226, 282, 284, 286, 300, 305, 330], "ζ = 1/2": [30, 39, 48, 60, 70, 73, 80, 90, 104, 110, 166, 182, 196, 200, 200, 204, 213, 227, 282, 284, 286, 302, 303, 330]}, "(0, 0, ζ)": {"ζ = 0": [0, 0, 0, 61, 61, 73, 75, 94, 95, 146, 146, 185, 195, 200, 204, 210, 212, 229, 283, 284, 286, 289, 313, 331], "ζ = 1/8*": [17, 17, 30, 60, 60, 73, 75, 87, 88, 150, 152, 179, 196, 200, 204, 210, 213, 228, 283, 284, 286, 289, 314, 331], "ζ = 1/4*": [33, 34, 57, 58, 59, 73, 73, 74, 75, 153, 162, 171, 196, 199, 205, 209, 215, 225, 284, 284, 286, 288, 316, 329], "ζ = 3/8*": [47, 48, 54, 57, 59, 62, 69, 71, 90, 138, 171, 173, 197, 198, 207, 208, 216, 221, 285, 285, 286, 287, 320, 326], "ζ = 1/2": [52, 52, 53, 53, 62, 62, 63, 63, 115, 115, 174, 174, 198, 198, 207, 207, 218, 218, 285, 285, 286, 286, 323, 323]}}, "density_of_states": {"bin_width_cm-1": 20, "percent_of_modes": [0, 1, 7, 14, 9, 4, 2, 5, 7, 5, 20, 1, 0, 1, 15, 8, 1]}, "mean_frequency_cm-1": 174, "mean_frequency_by_element_cm-1": {"Mg": 257, "Zn": 144, "Se": 148}, "debye_temperature_of_the_mean_frequency_K": 335, "widest_gap_cm-1": 48, "branch_groups": [{"branches": 18, "range_cm-1": [0, 229], "kinetic_energy_percent": {"Se": 61, "Zn": 33}}, {"branches": 6, "range_cm-1": [277, 331], "kinetic_energy_percent": {"Mg": 81, "Se": 18}}], "zero_point_energy_meV_per_atom": 32.4, "vibrational_free_energy_meV_per_atom": {"50 K": 32, "100 K": 27, "200 K": 7, "298 K": -23, "600 K": -159, "1000 K": -399}, "vibrational_entropy_J_per_K_mol_atoms": {"50 K": 4.5, "100 K": 12.3, "200 K": 25.3, "298 K": 34.2, "600 K": 51.0, "1000 K": 63.6}, "isochoric_heat_capacity_J_per_K_mol_atoms": {"50 K": 7.7, "100 K": 15.2, "200 K": 21.4, "298 K": 23.2, "600 K": 24.5, "1000 K": 24.8}, "isochoric_specific_heat_at_298_K_J_per_g_K": 0.375, "mean_on_site_force_constant_N_per_m": {"Mg": 104, "Zn": 97, "Se": 127}, "rms_displacement_along_one_axis_at_298_K_Å": {"Mg": 0.121, "Zn": 0.119, "Se": 0.108}, "rms_displacement_along_one_axis_at_0_K_Å": {"Mg": 0.06, "Zn": 0.049, "Se": 0.045}, "rms_displacement_by_axis_at_298_K_Å": {"Mg": {"a": 0.121, "b": 0.118, "c": 0.124}, "Zn": {"a": 0.119, "b": 0.118, "c": 0.121}, "Se": {"a": 0.108, "b": 0.105, "c": 0.11}}}, "ground_state": {"method": "r²SCAN+rVV10", "program": "dft", "energy_above_hull_meV_per_atom": 25, "magnetic_order": "none"}, "notes_on_the_results": {"notes": ["For the interpolation, each force constant, apart from the dipoles' part, which is summed by Ewald's method, is shared among its pair's periodic images, with weights that fall as the seventh power of their distance, and the shares are then adjusted to meet Born and Huang's conditions of rotational invariance and zero stress. That leaves the modes at the superlattice's own wavevectors as they were calculated.", "The zone's boundary is listed only where a wave doubles the cell. The softest mode there has 56% of its kinetic energy on Se and 41% on Zn, and moves the atoms mostly along a.", "The dispersion's lines are in the reciprocal axes of the conventional cell, and run from Γ up to the wave that doubles the primitive cell. A point with * is interpolated, which is least sure for the lowest branches, and can make a real mode imaginary, or an imaginary one real. At ζ = 0 the longitudinal modes have their shift for that direction. On a superlattice under 10 Å across, a low mode with * can be off by half or more, as one was in our test of HfVGe."]}, "run_times": {"this_property": ["r²SCAN+rVV10 single point, 52 runs: from 15 s (8 atoms, 128 k-points) to 74 s (16 atoms, 64 k-points) on 4 vCPUs, summing to 36 min.", "r²SCAN+rVV10 single point, 13 runs (16 atoms, 64 k-points): 9 to 29 s each on 16 vCPUs, summing to 3.6 min.", "r²SCAN DFPT permittivity and Born charges with their ground state (8 atoms, 80 k-points, 350-point k-mesh for the density and further k-points of its own for the field's response): 69 s on 16 vCPUs (Intel Xeon).", "phonopy, phonon spectrum and thermal properties from given force constants (8 atoms): 3 s on 4 vCPUs (AMD EPYC).", "phonopy, phonon spectrum and thermal properties from given force constants (8 atoms): 5 s on 1 vCPU (Intel Xeon).", "phonopy, phonon density of states from given force constants (8 atoms): 1 s on 1 vCPU (Intel Xeon).", "phonopy, phonon dispersion from given force constants (8 atoms): 1 s on 1 vCPU (Intel Xeon).", "Together these used 3.7 vCPU-hours."]}}